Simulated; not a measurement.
{"formula": "Pu2IBr3", "space_group": "C2/m", "property": "Bader charges", "method": {"name": "r²SCAN+rVV10, with Bader's analysis of the density", "program": "our DFT code", "known_error": "In our tests on over 100 crystals, our DFT code's and VASP's mean charges of an element differed by 0.01 e in the median, and by about 0.3 e at most, in perchlorates, where our DFT code's match a calculation with all the electrons."}, "notes": ["Sites are numbered by element in the order of the structure's list, and are given only where an element's atoms differ by 0.05 e or more.", "A range is over the atoms of one site, which the magnetic order or its distortion makes unlike.", "A Bader charge is not an oxidation state: in a salt it's usually smaller, and in an alloy it also counts how the atoms share the space.", "Our own script averages the atoms' charges, and gives any maximum of the density on a bond between two like atoms of a non-metal or metalloid to those atoms.", "Electrons between the atoms, as in an electride, count as an atom's unless the density has a maximum there.", "The values leave out spin–orbit coupling.", "The remaining notes are on the crystal's structure and ground state.", "A partly filled 5f shell has several states in r²SCAN, and a calculation can end in one that is up to 0.1 eV per atom above the lowest, with another gap and another ranking of the magnetic orders. In our tests, r²SCAN's volumes for metals with moments on plutonium ran from 6% too small to 10% too large. In our tests, r²SCAN put plutonium's dihalides, Pu₂Cl₅ and Pu₂Br₅ 50 to 150 meV per atom below mixtures of the metal and the trihalide. That is doubtful, since a study of the phase diagram of Pu and PuCl₃ found no lower chloride (Los Alamos report LADC-5728).", "The ground state's moments on plutonium are the spins alone, without the orbital moments that spin–orbit coupling brings. The real moments on plutonium, and their order, may be quite different, and in many such metals they vanish.", "Spin–orbit coupling, which is left out, splits the 5f bands of plutonium, and DFT can miss strong correlation in them, so the real states at the Fermi level may be quite different.", "Without a U, r²SCAN+rVV10 can turn an insulating oxide or halide with moments into a metal.", "r²SCAN+rVV10 can give a metal moments that are too large, or that the real one lacks, and can choose the wrong order."], "caution": "The crystal's structure or ground state is in some doubt; see the notes after the results.", "structure": {"cell": {"a": 15.742, "b": 4.051, "c": 13.993, "beta": 117.3}, "sites": [["Pu", "4i", 0.2488, 0, 0.3659], ["Pu", "4i", 0.2491, 0, 0.8841], ["I", "4i", 0.4004, 0, 0.2808], ["Br", "4i", 0.1125, 0, 0.9754], ["Br", "4i", 0.1268, 0, 0.4774], ["Br", "4i", 0.3802, 0, 0.7814]], "relaxed_in": "r²SCAN+rVV10", "starting_structure": "a calculated one from the Alexandria database"}, "values": {"mean_charges_e": {"Pu": 1.42, "I": -0.67, "Br": -0.73}, "charges_of_unlike_sites_e": {"Pu1": 1.49, "Pu2": {"from": 1.33, "to": 1.38}}, "mean_basin_volumes_Å3": {"Pu": 23.7, "I": 43.8, "Br": 35.6}}, "ground_state": {"method": "r²SCAN+rVV10", "program": "our DFT code", "energy_above_hull_meV_per_atom": 39, "magnetic_order": "antiferromagnetic", "kind_of_order_is_decided_in_this_method": false}, "notes_on_the_results": {"notes": ["The remaining notes are on the crystal's structure and ground state.", "The magnetic order is undecided, since the lowest states are too close to rank with confidence.", "In its magnetic order, a distortion shifts atoms by up to 0.06 Å, which is averaged out in the structure that is given."]}, "run_times": {"this_property": ["Our DFT code, r²SCAN+rVV10 single point with Bader charges (48 atoms, 72 k-points, spin-polarised): 31 min on 16 vCPUs (Intel Xeon)."]}}